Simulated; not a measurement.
{"material": "amorphous Ge₃₁S₄₀Te₂₉", "family": "infrared chalcogenide glasses", "design": {"base": "Te", "second": "S", "second_percent": 40, "third": "Ge", "third_percent": 31, "fourth": null, "fourth_percent": 0}, "nominal_atomic_percent": {"Ge": 31.0, "S": 40.0, "Te": 29.0}, "method": "One cell of this glass, which learned potentials quenched from the melt and DFT then relaxed. One cell's values scatter about the glass's. The melts were cooled under a load, which was chosen to bring six trial glasses near their measured densities. So fast a quench leaves more disorder than a real glass has, and the composition may really crystallise or unmix. VASP then calculated the cells in r²SCAN+rVV10 at one k-point, without spin. A cell counts as relaxed if no force is over 0.15 eV/Å. A learned potential proposes how the ions follow a strain or a field, and directions in which it slides are pinned. That can leave one cell's modulus a fifth too high. The moduli are Voigt's averages, an upper bound. Neighbours are counted within 0.4 Å of the sum of their covalent radii but not across four-membered rings, and their means are over the atoms. The mean bond length averages each kind of bond's median. The formation energy is from the elements' crystals and molecules, whose runs had their own cutoff and k-meshes, with no correction. The electrons' responses are plain r²SCAN's. The spectrum is of independent electrons on a finer mesh, with the empty bands raised by HSE06's shift. Tauc's line is fitted where α is 100,000 to 400,000 per cm. The index is at 1550 nm, from that spectrum alone. The index leaves out the defects' absorption, below the Tauc gap or under 0.25 eV in r²SCAN. A nearly gapless cell's index can be a fifth from the others'.", "check_against_measurements": {"summary": "Against measurements on chalcogenide films and glasses, this method's mean error, and its root-mean-square error in a change, were: density 3% low and 4% (32 cases, and 1 with no value); Young's modulus 14% low and 20% (32 cases); index 7% high and 11% (18 cases); dielectric constant κ 4% high and 24% (8 cases, and 2 with no value); Tauc gap 22% low and 29% (27 cases). Over amorphous materials of all sorts, they were 1% high and 2% for 50 bond lengths, and 1% high and 13% for 53 coordination numbers. Between like materials the Tauc gap did no better than predicting no change. There were too few cases to judge dielectric constant κ. No formation energy or thermal conductivity was compared.", "properties": {"density": {"bar": "met", "least_change_taken_as_resolved": "10%"}, "Young's modulus": {"bar": "missed, with an error in a change of 20%, against a bar of 13% and 44% for predicting no change", "least_change_taken_as_resolved": "22%"}, "refractive index": {"bar": "missed, with an error in a change of 11%, against a bar of 3.5% and 22% for predicting no change", "least_change_taken_as_resolved": "13%"}, "mean bond length": {"bar": "missed, with an error in a change of 2.7% among films, against a bar of 2% and 22% for predicting no change", "least_change_taken_as_resolved": "4%"}, "mean coordination number": {"bar": "missed, with an error in a change of 13% (15% among films), against a bar of 10% and 69% for predicting no change", "least_change_taken_as_resolved": "17%"}}, "failed": {"Tauc gap, between like materials": "an error in a change of 29%, against a bar of 9% and 24% for predicting no change"}}, "atoms_in_the_cell": {"Ge": 31, "S": 40, "Te": 29}, "density_g_per_cm3": 3.918, "youngs_modulus_gpa": 17.743, "mean_coordination": 2.6, "mean_bond_length_angstrom": 2.395, "formation_energy_ev_per_atom": -0.131, "refractive_index": 3.425, "tauc_gap_ev": 0.708, "bulk_modulus_gpa": 13.754, "shear_modulus_gpa": 6.904, "hse06_gap_between_levels_at_gamma_ev": 0.954, "failures": ["It gave no response to a field. Its ε∞ was very uneven or far too large, as a level in the gap can make it, and is left out."], "structure_from_the_learned_potential": {"cubic_cell_side_angstrom": 14.349, "positions_angstrom": {"Ge": [[11.944, 2.078, 7.775], [11.209, 10.222, 7.893], [13.849, 3.891, 9.911], [5.073, 12.775, 10.733], [10.539, 13.426, 6.852], [0.973, 7.987, 3.422], [4.608, 1.972, 8.856], [9.1, 9.332, 10.41], [12.604, 9.547, 10.994], [10.874, 4.282, 3.158], [6.106, 6.01, 0.998], [0.648, 3.648, 12.977], [2.992, 2.085, 12.874], [6.156, 5.187, 4.18], [8.362, 5.125, 5.439], [8.941, 7.346, 2.895], [1.643, 11.989, 4.327], [5.659, 9.118, 11.486], [7.391, 6.324, 9.329], [1.788, 9.66, 11.285], [12.593, 13.333, 2.118], [14.219, 6.791, 12.275], [3.402, 0.129, 10.109], [3.121, 14.029, 6.823], [6.472, 1.426, 11.992], [4.856, 9.317, 9.165], [5.976, 6.842, 12.492], [0.337, 1.921, 7.176], [12.682, 11.511, 4.93], [12.877, 5.567, 3.896], [1.841, 12.657, 0.763]], "S": [[3.574, 12.375, 5.407], [2.161, 0.241, 11.946], [14.302, 10.958, 11.432], [12.032, 13.642, 5.207], [1.159, 3.525, 8.459], [1.881, 1.227, 5.774], [8.167, 2.468, 13.02], [1.689, 7.995, 12.785], [1.538, 2.343, 0.206], [9.575, 3.368, 4.731], [4.373, 6.35, 13.995], [9.45, 7.088, 5.059], [7.507, 10.358, 11.596], [11.315, 9.93, 5.685], [12.696, 8.855, 8.863], [13.575, 2.569, 11.678], [11.635, 12.31, 8.472], [7.713, 6.419, 13.85], [12.99, 2.607, 5.873], [2.495, 3.958, 11.755], [13.479, 0.661, 8.565], [10.68, 10.563, 11.43], [6.165, 4.125, 2.171], [12.704, 11.111, 2.761], [9.004, 7.136, 10.75], [6.625, 2.015, 9.858], [0.296, 11.299, 5.959], [6.58, 13.53, 12.223], [9.971, 1.128, 7.604], [0.129, 6.034, 10.201], [12.342, 7.925, 12.481], [9.679, 5.568, 1.749], [5.069, 2.291, 13.515], [3.951, 13.512, 1.085], [5.918, 5.401, 10.788], [9.092, 9.649, 8.209], [5.127, 0.563, 7.151], [2.09, 13.373, 8.682], [14.026, 5.365, 13.95], [11.8, 3.947, 8.997]], "Te": [[10.21, 13.688, 13.429], [12.949, 6.448, 6.351], [10.34, 0.203, 10.87], [3.945, 4.375, 5.267], [6.371, 0.795, 3.897], [2.373, 10.12, 2.63], [12.943, 13.296, 13.869], [7.009, 10.025, 0.694], [12.924, 7.714, 2.446], [0.617, 4.113, 3.247], [9.803, 2.929, 11.32], [2.339, 6.061, 2.267], [6.41, 11.956, 2.637], [9.607, 9.392, 1.326], [1.135, 7.318, 5.978], [3.938, 1.069, 2.658], [6.086, 7.723, 7.538], [2.29, 9.057, 8.833], [3.948, 10.914, 12.507], [5.773, 11.637, 8.522], [11.691, 2.397, 1.587], [8.602, 4.497, 7.948], [10.108, 0.352, 2.661], [8.152, 12.821, 6.139], [0.76, 14.042, 2.86], [8.89, 11.472, 3.815], [4.51, 4.494, 7.929], [6.2, 7.645, 3.105], [7.705, 1.11, 1.471]]}}, "structure_relaxed_by_dft": {"cubic_cell_side_angstrom": 14.528, "positions_angstrom": {"Ge": [[12.158, 2.015, 7.983], [11.09, 10.438, 7.975], [14.019, 4.116, 10.104], [4.891, 13.1, 11.018], [10.56, 13.599, 6.88], [1.088, 8.063, 3.75], [4.96, 1.845, 8.778], [9.077, 9.55, 10.654], [12.544, 9.778, 10.972], [11.141, 4.389, 3.373], [6.439, 5.679, 0.982], [0.75, 4.143, 13.189], [3.033, 2.504, 12.783], [6.47, 5.065, 4.209], [8.583, 5.29, 5.539], [9.087, 7.382, 2.892], [1.594, 11.952, 4.571], [5.86, 8.944, 12.251], [7.536, 6.484, 9.488], [1.584, 10.212, 11.293], [13.059, 13.567, 2.254], [14.38, 7.185, 12.34], [3.487, 0.365, 10.125], [3.206, 14.189, 6.901], [6.634, 1.367, 11.956], [4.908, 9.502, 9.923], [6.33, 6.544, 12.639], [0.411, 1.974, 7.439], [12.73, 11.658, 5.078], [13.12, 5.688, 4.067], [1.734, 12.865, 0.967]], "S": [[3.544, 12.421, 5.593], [1.998, 0.902, 11.662], [14.16, 11.313, 11.094], [12.271, 13.838, 5.405], [1.197, 3.624, 8.725], [2.032, 1.386, 6.032], [8.279, 2.388, 13.073], [1.568, 8.549, 12.819], [1.725, 2.731, 0.084], [9.856, 3.522, 4.973], [4.71, 5.869, 14.121], [9.547, 7.286, 5.088], [7.615, 10.315, 12.185], [11.24, 10.136, 5.766], [12.456, 8.919, 8.915], [13.715, 3.053, 12.021], [11.652, 12.493, 8.544], [8.048, 6.119, 14.033], [13.241, 2.59, 6.101], [2.511, 4.505, 11.865], [13.75, 0.658, 8.799], [10.68, 10.828, 11.569], [6.613, 3.869, 2.277], [12.858, 11.34, 2.903], [9.116, 7.311, 10.911], [6.97, 1.723, 9.785], [0.162, 11.269, 6.135], [6.508, 13.73, 12.466], [10.154, 1.131, 7.768], [0.06, 6.308, 10.28], [12.45, 8.233, 12.56], [9.958, 5.588, 1.862], [5.197, 2.633, 13.128], [3.54, 14.276, 0.361], [6.332, 5.166, 10.877], [8.947, 9.955, 8.448], [5.296, 0.395, 7.089], [2.202, 13.618, 8.796], [14.331, 5.885, 14.143], [11.973, 3.918, 9.2]], "Te": [[10.789, 14.073, 13.864], [13.197, 6.453, 6.547], [10.626, 0.166, 11.232], [4.389, 3.916, 5.236], [6.404, 14.412, 3.338], [2.393, 10.157, 2.858], [13.844, 13.16, 14.276], [4.998, 9.244, 0.221], [13.188, 7.959, 2.841], [0.626, 4.202, 3.285], [9.974, 2.879, 11.444], [2.355, 6.204, 2.417], [5.842, 11.669, 1.197], [9.69, 9.47, 1.531], [1.255, 7.154, 6.234], [4.241, 1.096, 2.207], [6.021, 7.978, 8.047], [2.455, 9.299, 9.072], [3.191, 11.823, 12.583], [5.911, 11.755, 9.084], [12.054, 2.369, 2.044], [8.79, 4.749, 8.04], [10.276, 0.416, 2.991], [8.325, 12.889, 6.027], [1.056, 14.147, 3.25], [8.053, 11.13, 2.944], [4.602, 4.307, 7.924], [6.322, 7.464, 2.947], [8.286, 0.368, 1.124]]}}, "run_times": ["melt and quench on a learned NEP in LAMMPS, and an anneal on PET-MAD-S 1.6, 6 runs (100 atoms): 1,117 to 1,717 s each on 4 vCPUs (AMD EPYC).", "r²SCAN+rVV10 relaxation in VASP, 6 runs (100 atoms): 668 to 3,524 s each on 16 vCPUs (AMD EPYC, Intel Xeon).", "r²SCAN response to a field in VASP, 4 runs (100 atoms): 1,478 to 2,640 s each on 16 vCPUs (AMD EPYC, Intel Xeon).", "r²SCAN+rVV10 force constants in VASP, 4 runs (100 atoms): 666 to 853 s each on 16 vCPUs (AMD EPYC, Intel Xeon).", "r²SCAN+rVV10 elastic constants in VASP, 6 runs (100 atoms): 1,147 to 1,597 s each on 16 vCPUs (AMD EPYC, Intel Xeon).", "HSE06 levels in VASP, 4 runs (100 atoms): 209 to 399 s each on 16 vCPUs (AMD EPYC).", "r²SCAN optical spectrum in VASP, 4 runs (100 atoms): 519 to 644 s each on 16 vCPUs (AMD EPYC, Intel Xeon)."]}